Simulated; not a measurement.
{"formula": "BaNiF6", "space_group": "R-3m", "property": "band gap under pressure", "method": {"name": "r²SCAN+U (U = 2.4 eV on Ni), from cells of slightly less and more volume with the shape and atoms relaxed, at 0 K", "program": "dft", "known_error": "In our tests of r²SCAN on nine mostly stiff crystals without moments, the gap's dE/d ln V was on average 1.0 eV from the measured one and its dE/dP 7 meV per GPa, though a soft crystal's error per GPa can be many times that."}, "notes": ["The remaining notes are on the crystal's structure and ground state.", "A crystal with this formula and space group has been made, but this one began from another, predicted structure, and needn't have the same arrangement of atoms.", "In a compound of low-spin Fe, Co or Ni without moments, the gap in r²SCAN+U can be too wide as well as too narrow."], "caution": "Some of these results are doubtful; see the notes after them.", "values": {"gap_slope_with_pressure_meV_per_GPa": -3.8, "gap_slope_with_log_volume_eV": 0.19, "least_direct_gap_slope_with_log_volume_eV": 0.13, "hydrostatic_bulk_modulus_GPa": 51.4}, "structure": {"cell": {"a": 5.173, "c": 14.16}, "sites": [["Ba", "3a", 0, 0, 0], ["Ni", "3b", 0, 0, 0.5], ["F", "18h", 0.1602, 0.8398, 0.427]], "relaxed_in": "r²SCAN+U (U = 2.4 eV on Ni)", "starting_structure": "a calculated one from the Alexandria database"}, "ground_state": {"method": "r²SCAN+U", "program": "dft", "energy_above_hull_meV_per_atom": 27, "band_gap_eV": 2.68, "magnetic_order": "none"}, "notes_on_the_results": {"notes": ["With 2% less and more volume (steps of 0.02 in ln V), and the shape and atoms relaxed, the pressure changes by +1.09 and −0.97 GPa, which is a bulk modulus of 51.4 GPa. Each 1% of volume changes a by 0.32% and c by 0.36%.", "The r²SCAN+U gap changes by −4 meV when squeezed and by +4 meV when stretched, so dE/d ln V is 0.19 eV and dE/dP is −3.8 meV per GPa.", "The least direct gap changes by −3 meV when squeezed and by +3 meV when stretched, so its dE/d ln V is 0.13 eV and its dE/dP is −2.6 meV per GPa.", "A slope of under 1 eV in the volume is within the method's error, so even its sign is unsure.", "The remaining notes are on the crystal's structure and ground state.", "The crystal lies 27 meV per atom above another structure of this formula, one from the Materials Project in space group R-3m too but with its atoms arranged differently."]}, "run_times": {"this_property": ["r²SCAN+U relaxation in a fixed cell, 5 runs (8 atoms, 7×7×7 k-mesh): from 14 s (1 step) to 22 s (3 steps) on 4 vCPUs (Intel Xeon), summing to 92 s.", "r²SCAN+U single point with band energies, 3 runs (8 atoms, 7×7×7 k-mesh): from 13 s to 16 s (both of those: bands at 41 k-points) on 4 vCPUs (Intel Xeon), summing to 44 s.", "Together these used 9.1 vCPU-minutes."]}}